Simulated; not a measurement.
{"formula": "MgNiSi", "space_group": "Pnma", "property": "electric field gradients and quadrupole couplings", "method": {"name": "r²SCAN", "program": "our DFT code", "known_error": "In our tests on 74 crystals, 83 quadrupole couplings of various elements lay typically 10% from the measured ones, and within 25% four times in five, though small ones can be far off."}, "notes": ["The gradients are for atoms at rest. Vzz is the tensor's principal value of largest size. A coupling is the size of eQVzz/h, for the isotope's tabulated quadrupole moment Q (Stone, IAEA, INDC(NDS)-0833, 2021).", "The gradient at Ni is less sure than the known error says. In our repeats of gradients over 0.3 × 10²¹ V/m² that passed our other checks, our DFT code's and VASP's sizes differed by over a quarter at 17 of 48 sites of Ni and 12 of 44 of Ir, against 4% of all others."], "caution": "Some of these results are doubtful; see the notes after them.", "structure": {"cell": {"a": 6.351, "b": 3.957, "c": 6.715}, "sites": [["Mg", "4c", 0.0049, 0.25, 0.1858], ["Ni", "4c", 0.3461, 0.25, 0.9425], ["Si", "4c", 0.2036, 0.25, 0.6176]], "relaxed_in": "r²SCAN", "starting_structure": "a calculated one from the Open Quantum Materials Database"}, "values": {"sites": {"Mg": {"Vzz_1e21_V_per_m2": -0.91, "asymmetry": 0.57, "Vzz_axis": "at 14° to its shortest bond (to Ni)", "isotope": "25Mg", "quadrupole_coupling_size_MHz": 4.38, "highest_NQR_line_MHz": 1.24}, "Ni": {"Vzz_1e21_V_per_m2": 2.91, "asymmetry": 0.79, "isotope": "61Ni", "quadrupole_coupling_size_MHz": 11.4, "highest_NQR_line_MHz": 6.25}, "Si": {"Vzz_1e21_V_per_m2": 2.75, "asymmetry": 0.2}}}, "ground_state": {"method": "r²SCAN", "program": "our DFT code", "energy_above_hull_meV_per_atom": 0, "magnetic_order": "none"}, "notes_on_the_results": {"notes": ["At Ni and Si, a coarser mesh of k-points may change the gradient by up to a quarter, or by 0.04 × 10²¹ V/m² where it is small."]}, "run_times": {"this_property": ["Our DFT code, r²SCAN single point with electric field gradients, 2 runs (12 atoms): 10 s (540 k-points) and 14 s (1,078 k-points) on 16 vCPUs (AMD EPYC)."]}}